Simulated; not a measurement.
{"formula": "Y2FeIn8", "space_group": "P4/mmm", "property": "altermagnetism and spin splitting", "method": {"name": "r²SCAN", "program": "dft", "known_error": "Its classing of a given order agreed with a second analysis for all 137 antiferromagnets in our tests, so it is as sure as the calculated order and structure."}, "notes": ["In the calculated order, spins are opposed in all of the Fe–Fe pairs at 4.60 Å and in none at 6.51 Å. The real crystal's pattern can be another.", "The remaining notes are on the crystal's structure and ground state.", "r²SCAN puts the magnetic metals Cr, Fe and Co too low in energy beside many of their compounds, so one that has been made can seem unstable, most of all where that element is among its competing phases.", "r²SCAN can give a metal moments that are too large, or that the real one lacks, and can choose the wrong order."], "structure": {"cell": {"a": 4.603, "c": 12.172}, "sites": [["Y", "2g", 0, 0, 0.3095], ["Fe", "1a", 0, 0, 0], ["In", "2e", 0, 0.5, 0.5], ["In", "2h", 0.5, 0.5, 0.3092], ["In", "4i", 0, 0.5, 0.1213]], "relaxed_in": "r²SCAN", "starting_structure": "a calculated one from the Open Quantum Materials Database"}, "values": {"is_altermagnet": false, "largest_spin_moment_within_a_sphere_μB": 2.56}, "ground_state": {"method": "r²SCAN", "program": "dft", "energy_above_hull_meV_per_atom": 22, "magnetic_order": "antiferromagnetic"}, "notes_on_the_results": {"notes": ["It isn't an altermagnet, since a translation takes one spin's atoms to the other's, which makes the two spins' bands the same at every k-point. None of the orders that were searched is one."]}}